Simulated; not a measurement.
{"formula": "HfTa(AsO4)3", "space_group": "R3c", "property": "electronic permittivity and Born charges", "method": {"name": "HSE06 perturbation theory, with the ions held, on the structure from r²SCAN", "program": "dft", "known_error": "In our tests of HSE06 on 19 crystals without moments, the electronic permittivity was typically 2% from the measured one, and at worst 35% too low."}, "notes": ["The indices and the reflectance, at normal incidence, hold well below the gap and above the vibrations, and the polarisability is by Clausius and Mossotti's relation. A single permittivity is a mean over directions, and the single index and the reflectance follow from the mean electronic permittivity. The principal indices are listed lowest first, and the birefringence is their spread.", "Tensors have x along a and y in the plane of a and b, and a Born tensor is that of the atom at its site's listed position, with a row for each direction of the field. An element's sites are numbered in the structure's order.", "The structure's stability wasn't tested in HSE06.", "The values leave out spin–orbit coupling.", "The remaining notes are on the crystal's structure and ground state.", "In a wide-gap oxide of Ti, V, Nb, Ta, Mo or W, the gap in r²SCAN is typically 0 to 15% below the measured edge of absorption, by our tests."], "values": {"electronic_permittivity": 2.89, "refractive_index": 1.7, "principal_refractive_indices": [1.69, 1.706, 1.706], "birefringence": 0.016, "reflectance_below_the_gap": 0.067, "electronic_polarisability_Å3_per_formula_unit": 25.9, "electronic_permittivity_tensor": [[2.91, 0, 0], [0, 2.91, 0], [0, 0, 2.86]], "born_charges_e": [{"site": "Hf", "mean": 5.7, "tensor": [[5.77, 0.26, 0], [-0.26, 5.77, 0], [0, 0, 5.55]]}, {"site": "Ta", "mean": 7.1, "tensor": [[7.08, -0.64, 0], [0.64, 7.08, 0], [0, 0, 7.16]]}, {"site": "As", "mean": 4.3, "tensor": [[4.02, 0.22, -0.37], [0.1, 4.76, 0.65], [-0.77, 0.83, 4.13]]}, {"site": "O1", "mean": -1.91, "tensor": [[-1.5, 0.66, 0.61], [0.53, -2.02, -0.99], [0.42, -0.99, -2.23]]}, {"site": "O2", "mean": -2.39, "tensor": [[-1.38, 0.98, 0.56], [0.97, -3.87, -1.55], [0.65, -1.63, -1.92]]}, {"site": "O3", "mean": -2.1, "tensor": [[-1.45, -0.8, -0.48], [-0.86, -3.2, -1.04], [-0.63, -1.19, -1.64]]}, {"site": "O4", "mean": -2.17, "tensor": [[-1.42, -0.74, -0.69], [-0.64, -2.51, -1.48], [-0.6, -1.44, -2.57]]}]}, "structure": {"cell": {"a": 9.027, "c": 23.809}, "sites": [["Hf", "6a", 0, 0, 0.0026], ["Ta", "6a", 0, 0, 0.2151], ["As", "18b", 0.0588, 0.3837, 0.2764], ["O", "18b", 0.0431, 0.2002, 0.5542], ["O", "18b", 0.0507, 0.196, 0.2624], ["O", "18b", 0.152, 0.469, 0.6232], ["O", "18b", 0.1899, 0.4666, 0.3326]], "relaxed_in": "r²SCAN", "starting_structure": "a guess, made by putting other elements into another crystal's structure, and relaxing or resizing it with learned potentials"}, "ground_state": {"method": "r²SCAN", "program": "dft", "energy_above_hull_meV_per_atom": 0, "magnetic_order": "none"}, "run_times": {"this_property": ["HSE06 single point (34 atoms, 9 k-points): 95 s on 16 vCPUs (Intel Xeon).", "HSE06 DFPT permittivity and Born charges with their ground state (34 atoms, 9 k-points, further k-points of its own for the field's response): 3.1 min on 32 vCPUs (Intel Xeon).", "Together these used 2.1 vCPU-hours."]}}